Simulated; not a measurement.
{"formula": "Na4VO4(OH)", "space_group": "Pnma", "property": "electric field gradients and quadrupole couplings", "method": {"name": "r²SCAN", "program": "dft", "known_error": "In our tests on 74 crystals, 83 quadrupole couplings of various elements lay typically 10% from the measured ones, and within 25% four times in five, though small ones can be far off."}, "notes": ["The gradients are for atoms at rest. Vzz is the tensor's principal value of largest size. A coupling is the size of eQVzz/h, for the isotope's tabulated quadrupole moment Q (Stone, IAEA, INDC(NDS)-0833, 2021). A site's number counts its element's sites in the structure's order.", "Our tests had no ²H. Where water or a CH₃, NH₃ or NH₄ group turns, a measured coupling is an average, and can be far smaller.", "The remaining notes are on the crystal's structure and ground state.", "In a chromate or an alkali metal's vanadate, the gap in r²SCAN can be too wide, as four were by 15 to 23% in our tests."], "caution": "Some of these results are doubtful; see the notes after them.", "values": {"sites": {"Na1": {"Vzz_1e21_V_per_m2": 1.3, "asymmetry": 0.99, "isotope": "23Na", "quadrupole_coupling_size_MHz": 3.27, "highest_NQR_line_MHz": 1.88}, "Na2": {"Vzz_1e21_V_per_m2": 0.8, "asymmetry": 0.14, "Vzz_axis": "towards a neighbouring O", "isotope": "23Na", "quadrupole_coupling_size_MHz": 2.02, "highest_NQR_line_MHz": 1.01}, "Na3": {"Vzz_1e21_V_per_m2": 1.23, "asymmetry": 0.44, "Vzz_axis": "at 82° to its shortest bond (to O)", "isotope": "23Na", "quadrupole_coupling_size_MHz": 3.09, "highest_NQR_line_MHz": 1.6}, "V": {"Vzz_1e21_V_per_m2": 1.94, "asymmetry": 0.17, "isotope": "51V", "quadrupole_coupling_size_MHz": 2.44, "highest_NQR_line_MHz": 0.521}, "O1": {"Vzz_1e21_V_per_m2": 1.36, "asymmetry": 0.55, "isotope": "17O", "quadrupole_coupling_size_MHz": 0.844, "highest_NQR_line_MHz": 0.241}, "O2": {"Vzz_1e21_V_per_m2": 0.62, "asymmetry": 0.91, "isotope": "17O", "quadrupole_coupling_size_MHz": 0.382, "highest_NQR_line_MHz": 0.103}, "O3": {"Vzz_1e21_V_per_m2": 14.8, "asymmetry": 0.08, "isotope": "17O", "quadrupole_coupling_size_MHz": 9.16, "highest_NQR_line_MHz": 2.74}, "O4": {"Vzz_1e21_V_per_m2": -1.46, "asymmetry": 0.62, "isotope": "17O", "quadrupole_coupling_size_MHz": 0.901, "highest_NQR_line_MHz": 0.254}, "H": {"Vzz_1e21_V_per_m2": 4.58, "asymmetry": 0.0, "isotope": "2H", "quadrupole_coupling_size_MHz": 0.316, "highest_NQR_line_MHz": 0.237}}}, "structure": {"cell": {"a": 8.913, "b": 7.411, "c": 8.258}, "sites": [["Na", "4a", 0, 0, 0], ["Na", "4c", 0.1271, 0.25, 0.2567], ["Na", "8d", 0.1277, 0.5138, 0.6527], ["V", "4c", 0.3624, 0.25, 0.8512], ["O", "4c", 0.0159, 0.25, 0.5207], ["O", "4c", 0.2052, 0.25, 0.9689], ["O", "4c", 0.3817, 0.25, 0.3447], ["O", "8d", 0.1291, 0.5601, 0.234], ["H", "4c", 0.3304, 0.25, 0.4474]], "relaxed_in": "r²SCAN", "starting_structure": "a calculated one from the Materials Project"}, "ground_state": {"method": "r²SCAN", "program": "dft", "energy_above_hull_meV_per_atom": 0, "magnetic_order": "none"}, "notes_on_the_results": {"notes": ["Where the asymmetry is near 1, Vzz's sign and axis say little."]}, "run_times": {"this_property": ["r²SCAN single point with electric field gradients (44 atoms, 72 k-points): 14 s on 16 vCPUs (AMD EPYC)."]}}